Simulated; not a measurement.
{"property": "capture of carriers at a defect's level", "host": "Hf₀.₅Zr₀.₅O₂ in hafnia's polar orthorhombic form, with Hf and Zr in alternate (001) planes", "formula": "HfZrO4", "space_group": "Pc", "defect": "Al on a site of Hf", "symbol": "Al_Hf", "level": "(0/-1)", "series": ["Capture at the levels of Al_Hf in Hf₀.₅Zr₀.₅O₂ in hafnia's polar orthorhombic form, with Hf and Zr in alternate (001) planes", "Capture at the (0/-1) level of Al_Hf in Hf₀.₅Zr₀.₅O₂ in hafnia's polar orthorhombic form, with Hf and Zr in alternate (001) planes, alone and with a neighbouring defect", "Capture at the (0/-1) level of defects on a site of Hf in Hf₀.₅Zr₀.₅O₂ in hafnia's polar orthorhombic form, with Hf and Zr in alternate (001) planes", "Capture at the (0/-1) level of Al on a cation's site, in several hosts"], "method": "Every value is calculated by DFT, and not measured, in our plane-wave PAW DFT code. Each is under its method's name: the screened hybrid HSE06; DD-r²SCAN, which is r²SCAN with a share of 1/ε∞ = 0.205 of unscreened exact exchange; the middle-range hybrid HISS; or plain r²SCAN, whose gap is too narrow. The cell has 144 sites, on r²SCAN's lattice, with one mean-value k-point and smooth cutoffs centred on 510 eV (HSE06 and HISS) and 540 eV (DD-r²SCAN and r²SCAN). Each charge's start came from a search of many sites, shapes and spins in r²SCAN and HSE06, on an earlier build. HSE06 relaxed those starts. To find two states that a downhill path joins, one charge's structure is then given the other charge and relaxed. Each method relaxed both states at those spins, and followed each along the line through the minima, with closed shells kept unpolarised. Lower electronic states were searched for at both minima's structures, and not at the other points. The points take a looser SCF tolerance than the default, which moved a test's energy by under 0.2 meV. Where the carrier leaves its orbital on the defect, the difference of the two curves is extended as a straight line. Levels have Kumagai and Oba's correction (Phys. Rev. B 89, 195205), and count from that method's own band edges. The ions beyond the cell are added, as a second vibration that a point charge displaces, to the relaxation energies, Huang–Rhys factors, light, barriers and cross-sections. Cross-sections follow Alkauskas, Yan and Van de Walle (Phys. Rev. B 90, 075202), on each method's anharmonic curves. All take HSE06's electron–phonon coupling with the bands within 26 meV of the edge, uncorrected for the cell's charge, and a point charge's Sommerfeld factor at HSE06's harmonic mean mass. That analysis is by our own code. There is no spin–orbit coupling, dispersion term, vibrational entropy or narrowing of the gap by vibrations.", "lab_check": {"result": "This kind missed most of the marks that were set before it was compared with measurements. Only its levels passed. The figures are HSE06's, mostly for Si, Ge and GaN, and no gate oxide or silicon nitride was checked.", "levels": "Passed in HSE06 and DD-r²SCAN, and missed in the other two. 55 of 57 were found, and missed by 0.13 eV on average (10% of the gap), and by up to 0.67. DD-r²SCAN's missed by 0.13, HISS's by 0.18 and r²SCAN's by 0.28. Differences within a host missed by 0.14 eV, which is 90% of their mean size, though those over 0.2 eV had the right sign in 93% of pairs. The only three in oxides (Ga₂O₃ and ZnO) were all about 0.4 eV too shallow (34 to 71% of their depth). HSE06's gaps of GaN and AlN are 8% too narrow, and the other hybrids' 5 to 16% too wide. Oxides' gaps may be further off.", "relaxation_energies": "Missed. 20 were too large by 0.17 eV on average (53% of the measured mean), as an offset and not a factor, and the other hybrids' were larger still. In GaN about 0.07 eV of that comes from how the measured ones are defined. Changes within a host were good to 28%, and those over 0.1 eV had the right sign in 96% of pairs. Ten phonon energies were 37% too low, largely as they leave out the ions beyond the cell.", "light": "Missed. All 16 energies were too low, by 0.45 eV on average (17%; DD-r²SCAN's missed by 12% and HISS's by 11%) and by up to 1.3 in ZnO, though changes over 0.2 eV within a host all had the right sign. Ten widths in GaN were within 11% on average, but their order was unreliable.", "cross_sections": "Missed badly. 30 of 44 got a value. The 16 that release under three times their relaxation energy were off by a median factor of 10, and by up to 10⁵. The other 14 were off by a median factor of about 6,000, and by up to 10¹⁰ or more, nearly all too low, as were all 7 at attractive centres.", "barriers": "Missed. The cross-sections' own had a value for only 11, which missed by 0.02 eV on average, or as much as their size. Of the 16 classical barriers on the curves, 8 were under 0.1 eV, and the rest were 0.12 to 2.3 eV. So a high barrier or a small cross-section here doesn't show that the real capture is slow."}, "known_error": "A random sample, of 69 levels of 25 defects, was repeated in HSE06 in a cell about twice as large, at one k-point. In gaps over 2 eV the levels moved by 0.3% of the gap on average, the relaxation energies by 1.5% of their mean and the barriers by 5% of theirs. In narrower gaps those were 1.3%, 7% and 27%, the last mostly in a few cases. Cross-sections typically moved under twofold, but at worst by over 10⁵ (in Ge). By the later, fuller set of those repeats, about one in nine distances between the minima, and one in seven Huang–Rhys factors, moved by 10% or more. Searching 26 crossings in all coordinates changed their barriers by about 20% of their mean, and lowered 5 by over 0.1 eV. In a small cell, VASP's HSE06 repeated 172 sums of the two relaxation energies to 0.3% of their mean in the wider gaps, and to 0.5% in the narrower. In one more it ended in another electronic state, and was 55% higher. A barrier that rests on an extended curve is rough. Searching 61 defects again, with three times the random moves, found a lower state at 7 of their 183 stable charges (4%).", "definitions": "Q is the mass-weighted distance along the straight line from the higher charge's minimum (x = 0) to the lower's (x = 1). A charge's relaxation energy is its energy at the other's structure above its own minimum. Its phonon energy is from the cell's curvature along Q about that minimum, and its Huang–Rhys factor counts the phonons in its relaxation. A barrier on the curves is the least classical energy at which the two states meet, with the carrier at its band's edge. Tunnelling or a crossing off the line can make a real activation energy far lower, and a repulsive centre's field adds to it. Marcus's is (released − λ)²/4λ, for the mean relaxation energy λ, where the two are within twofold. A capture is inverted if it releases more than the final charge's relaxation energy. Light's energies are vertical ones, between the level and that band's edge. They're given where they lie in the gap and both charges keep the carrier on the defect, and don't show that it glows. A width is at half height, for a Gaussian. It takes one vibration along the line for all those in the cell, and so is narrower than they would give wherever soft and stiff ones both take part. A cross-section is for direct capture by many phonons alone, into one final structure, and is the coefficient over √(3kT/m), with the density-of-states mass. It leaves out capture through excited or hydrogen-like states, other vibrations, Auger capture and light, so a real one can be far larger. The carrier is taken to be in its band, though many oxides trap holes by themselves. A host's atom between the sites, with an empty site beside it, has sometimes just swung aside by about 1 Å, with its bonds whole. A small v is a vacancy.", "notes_with_values_in_HSE06_unless_they_name_another_method": ["In this host HSE06 traps a hole with no defect, about 0.35 eV from its band's edge. So a defect binds one only by as much as its level is deeper than that.", "Some of these results are doubtful; see the notes after them."], "band_gap_eV": {"HSE06": 5.62, "DD-r²SCAN": 6.33, "HISS": 6.49, "r²SCAN": 4.47}, "level_above_valence_band_eV": {"HSE06": 1.05, "DD-r²SCAN": 1.48, "HISS": 1.62, "r²SCAN": 0.39}, "distance_between_the_minima_u½Å": {"HSE06": 3.14, "DD-r²SCAN": 3.23, "HISS": 3.31, "r²SCAN": 2.68}, "longest_move_of_an_atom_Å": {"HSE06": 0.21, "DD-r²SCAN": 0.22, "HISS": 0.23, "r²SCAN": 0.18}, "part_of_each_relaxation_energy_from_ions_beyond_the_cell_eV": 0.29, "states": [{"charge": 0, "net_spin_μB": 1, "structure_in_HSE06": "One Al lies 0.34 Å from a 7-fold site of Hf, with 6 O at 1.91 to 2.00 Å.", "relaxation_is_a_rough_one_from_an_extended_curve_in": "HSE06 and r²SCAN", "relaxation_energy_eV": {"HSE06": 1.27, "DD-r²SCAN": 1.35, "HISS": 1.57, "r²SCAN": 0.95}, "phonon_energy_meV": {"HSE06": 30, "DD-r²SCAN": 30, "HISS": 31, "r²SCAN": 28}, "Huang_Rhys_factor": {"HSE06": 37.0, "DD-r²SCAN": 39.0, "HISS": 44.0, "r²SCAN": 27.0}}, {"charge": -1, "net_spin_μB": 0, "structure_in_HSE06": "One Al lies on a 7-fold site of Hf, with 6 O at 1.89 to 2.12 Å.", "relaxation_energy_eV": {"HSE06": 1.5, "DD-r²SCAN": 1.55, "HISS": 1.63, "r²SCAN": 1.3}, "phonon_energy_meV": {"HSE06": 35, "DD-r²SCAN": 34, "HISS": 34, "r²SCAN": 37}, "Huang_Rhys_factor": {"HSE06": 39.0, "DD-r²SCAN": 40.0, "HISS": 42.0, "r²SCAN": 31.0}}], "electron_capture": {"reaction": "Al_Hf(0) + e⁻ → Al_Hf(-1)", "centre": "neutral", "energy_released_eV": {"HSE06": 4.56, "DD-r²SCAN": 4.85, "HISS": 4.88, "r²SCAN": 4.08}, "Marcus's_barrier_eV": {"HSE06": 1.82, "DD-r²SCAN": 1.99, "HISS": 1.68, "r²SCAN": 1.94}, "emitted_light_eV": {"HSE06": 3.07, "DD-r²SCAN": 3.3, "HISS": 3.25, "r²SCAN": 2.78}, "its_width_at_0_K_eV": {"HSE06": 0.58, "DD-r²SCAN": 0.58, "HISS": 0.59, "r²SCAN": 0.58}, "absorbed_light_that_frees_the_carrier_eV": {"DD-r²SCAN": 6.2, "HISS": 6.44}, "doubts_on_the_cross_section": "In HSE06 the capture releases over three times its relaxation energy, where one vibration gives far too little, and other routes usually take over.", "direct_multiphonon_cross_section_at_300_K_cm²": {"HSE06": "under 1e-24", "DD-r²SCAN": "under 1e-24", "HISS": "under 1e-24", "r²SCAN": "under 1e-24"}, "in_HSE06": {"coupling_eV_per_u½Å": 0.012, "coupling_taken_at": "Al_Hf(0)", "Sommerfeld_factor_at_300_K": 1.0}}, "hole_capture": {"reaction": "Al_Hf(-1) + h⁺ → Al_Hf(0)", "centre": "attractive", "energy_released_eV": {"HSE06": 1.05, "DD-r²SCAN": 1.48, "HISS": 1.62, "r²SCAN": 0.39}, "barrier_rests_on_an_extended_curve_in": "HSE06, DD-r²SCAN and r²SCAN", "barrier_on_the_curves_eV": {"HSE06": 0.01, "DD-r²SCAN": 0.0, "HISS": 0.0, "r²SCAN": 0.09}, "Marcus's_barrier_eV": {"HSE06": 0.02, "DD-r²SCAN": 0.0, "HISS": 0.0, "r²SCAN": 0.12}, "emitted_light_eV": {"DD-r²SCAN": 0.13, "HISS": 0.05}, "absorbed_light_that_frees_the_carrier_eV": {"HSE06": 2.55, "DD-r²SCAN": 3.03, "HISS": 3.25, "r²SCAN": 1.69}, "doubts_on_the_cross_section": "A value over 1.7e-14 cm² passes what s-wave scattering allows at 300 K, so it only shows that the capture is very fast.", "direct_multiphonon_cross_section_at_300_K_cm²": {"HSE06": 2.2e-13, "DD-r²SCAN": 3.3e-13, "HISS": 3.5e-13, "r²SCAN": 8.5e-15}, "its_range_among_the_hybrids_in_decades": 0.2, "in_HSE06": {"coupling_eV_per_u½Å": 0.035, "coupling_taken_at": "Al_Hf(0)", "Sommerfeld_factor_at_300_K": 9.0, "coefficient_at_300_K_cm³_per_s": 1.6e-06, "cross_section_cm²": {"150 K": 4.7e-13, "450 K": 1.4e-13}, "its_activation_energy_near_300_K_eV": -0.03}}, "agreement_between_methods": {"the_level_lies": {"in the gap's lower half": "HSE06, DD-r²SCAN, HISS and r²SCAN"}, "the_lower_barrier_on_the_curves_is": {"the hole's": "HSE06, DD-r²SCAN, HISS and r²SCAN"}, "the_electron's_capture_is": {"inverted": "HSE06, DD-r²SCAN, HISS and r²SCAN"}, "the_hole's_capture_is": {"not inverted": "HSE06 and r²SCAN", "inverted": "DD-r²SCAN and HISS"}, "range_of_λ_among_the_hybrids_as_percent_of_its_mean": 14}, "atoms_in_HSE06": {"orbital_that_takes_the_carrier": "By Löwdin's projections at x = 0.5 and one k-point, which can make like atoms differ, it has 66% on O4 (mostly p), 11% on O5 (mostly p) and 7% on O7 (mostly p), and 3% on the half of the atoms that is furthest from the defect.", "bonds_and_near_distances_that_change_most_Å_from_0_to_-1": ["O4–Hf1 2.439 → 2.165", "Zr1–O4 2.395 → 2.160", "O2–Al1 1.944 → 2.120", "Zr1–O8 2.217 → 2.368", "Hf1–O9 2.053 → 2.147", "O7–Hf2 2.227 → 2.140"], "columns": "atom | place at x = 0, in Å from the defect's middle | move to x = 1, in Å | moments at x = 0 and 1, in μB | Bader charges likewise", "nearest_atoms": ["Al1 | 0.00 0.00 0.00 | -0.08 -0.17 -0.08 | 0.01 0.00 | 2.59 2.59", "O1 | 0.29 -1.05 1.57 | 0.00 -0.03 -0.03 | 0.01 0.00 | -1.45 -1.46", "O2 | 1.06 1.25 1.04 | -0.02 -0.01 -0.01 | 0.00 0.00 | -1.45 -1.42", "O3 | -1.49 0.92 0.88 | -0.03 -0.04 -0.01 | 0.00 0.00 | -1.46 -1.45", "O4 | -1.03 -1.41 -0.91 | -0.08 -0.16 -0.01 | 0.77 0.00 | -0.94 -1.48", "O5 | 1.40 -1.07 -0.89 | 0.07 0.00 -0.03 | 0.10 0.00 | -1.40 -1.45", "O6 | 0.69 1.23 -1.41 | -0.03 -0.05 -0.02 | 0.00 0.00 | -1.46 -1.46", "O7 | -3.68 -1.06 -0.96 | -0.11 0.01 0.00 | 0.05 0.00 | -1.36 -1.38", "Zr1 | -0.54 -2.74 -2.84 | -0.03 0.08 0.14 | 0.00 0.00 | 2.73 2.74", "Hf1 | -2.92 -2.76 -0.17 | 0.09 0.09 -0.04 | 0.00 0.00 | 2.77 2.77", "Hf2 | -5.51 -0.04 -0.22 | -0.02 -0.01 -0.01 | 0.00 0.00 | 2.78 2.77", "O8 | 1.02 -3.73 -4.06 | 0.02 -0.01 0.01 | 0.00 0.00 | -1.38 -1.39", "O9 | -4.25 -3.75 1.05 | 0.02 0.02 -0.02 | 0.00 0.00 | -1.38 -1.39"]}, "curves_in_HSE06": {"columns": "x | Q in u½Å | the cell's energy in eV above its own minimum, of Al_Hf(0) | of Al_Hf(-1). Brackets mark a point that the curve leaves out, as one charge's electrons are changing their state there or before it, and a dash one that wasn't obtained.", "points": ["-1.55 | -4.86 | 2.616 | 6.988", "-1.15 | -3.61 | 1.410 | 5.066", "-0.76 | -2.38 | 0.605 | 3.482", "-0.37 | -1.16 | 0.142 | 2.187", "0.00 | 0.00 | 0.000 | 1.213", "0.25 | 0.79 | 0.065 | 0.704", "0.50 | 1.57 | 0.255 | 0.324", "0.75 | 2.36 | 0.558 | 0.084", "1.00 | 3.14 | (0.914) | 0.000", "1.33 | 4.16 | (1.145) | 0.159", "1.63 | 5.11 | – | 0.623", "1.92 | 6.02 | – | 1.426", "2.20 | 6.92 | – | 2.631"]}, "host_crystal": {"primitive_cell_Å": ["0.0000 5.0511 0.0000", "-0.0077 0.0000 5.0781", "5.2654 0.0000 -0.0080"], "supercell_matrix": [[-2, 1, -1], [1, -2, -1], [-1, -2, 1]], "nearest_image_Å": 12.5, "means_over_directions_in_r²SCAN": {"optical_permittivity": 4.88, "static_permittivity": 23.6, "mean_longitudinal_optical_phonon_meV": 83}, "masses_of_one_band_and_valley_in_HSE06": {"electron": {"density_of_states": 1.8, "harmonic_mean": 1.8}, "hole": {"density_of_states": 2.5, "harmonic_mean": 1.7}}}, "notes_on_the_results": {"notes_with_values_in_HSE06_unless_they_name_another_method": ["The search for starts, in HSE06 or r²SCAN, met a state well under its own lowest Al_Hf(0), at this charge or another, in which the host had rearranged further or another defect had formed. That state wasn't taken as a start.", "In DD-r²SCAN the carrier changes its orbital on the defect between the minima. The curves keep to one orbital, so barriers beyond that change are less sure."]}, "run_times": ["HSE06 relaxation and search for lower electronic states in our DFT code, 3 runs (144 atoms): 27 to 34 s each on one H100.", "HSE06 in our DFT code: both charges' relaxations, the points of both curves, and the searches for lower electronic states (144 atoms): 232 s on one H100.", "HSE06 relaxation of the perfect supercell, and band edges in the primitive cell, in our DFT code (144 atoms): 24 s on one H200.", "HSE06 electron–phonon couplings with the band edges in our DFT code (144 atoms): 159 s on one H100.", "DD-r²SCAN in our DFT code: both charges' relaxations, the points of both curves, and the searches for lower electronic states (144 atoms): 306 s on one H100.", "DD-r²SCAN relaxation of the perfect supercell, and band edges in the primitive cell, in our DFT code (144 atoms): 24 s on one H200.", "HISS in our DFT code: both charges' relaxations, the points of both curves, and the searches for lower electronic states (144 atoms): 289 s on one H100.", "HISS relaxation of the perfect supercell, and band edges in the primitive cell, in our DFT code (144 atoms): 34 s on one H200.", "r²SCAN in our DFT code: both charges' relaxations, the points of both curves, and the searches for lower electronic states (144 atoms): 932 s on 32 vCPUs (AMD EPYC 9755).", "r²SCAN relaxation of the perfect supercell, and band edges in the primitive cell, in our DFT code (144 atoms): 17 s on 32 vCPUs (AMD EPYC)."]}